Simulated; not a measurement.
{"formula": "Ag3InTiS4", "space_group": "P-43m", "property": "band gap under pressure", "method": {"name": "r²SCAN+rVV10, from cells of slightly less and more volume with the shape and atoms relaxed, at 0 K", "program": "dft", "known_error": "In our tests of r²SCAN on nine mostly stiff crystals without moments, the gap's dE/d ln V was on average 1.0 eV from the measured one and its dE/dP 7 meV per GPa, though a soft crystal's error per GPa can be many times that."}, "notes": ["The remaining notes are on the crystal's structure and ground state.", "r²SCAN+rVV10 puts Cu's and Ag's filled d levels too high, so such a compound's gap is typically 0.6 to 1.1 eV too narrow, and can close."], "caution": "Some of these results are doubtful; see the notes after them.", "values": {"gap_slope_with_pressure_meV_per_GPa": 13.4, "gap_slope_with_log_volume_eV": -0.54, "least_direct_gap_slope_with_log_volume_eV": null, "hydrostatic_bulk_modulus_GPa": 40.2}, "structure": {"cell": {"a": 6.078}, "sites": [["Ag", "3c", 0, 0.5, 0.5], ["In", "1a", 0, 0, 0], ["Ti", "1b", 0.5, 0.5, 0.5], ["S", "4e", 0.2812, 0.2812, 0.2812]], "relaxed_in": "r²SCAN+rVV10", "starting_structure": "a calculated one from the Open Quantum Materials Database"}, "ground_state": {"method": "r²SCAN+rVV10", "program": "dft", "energy_above_hull_meV_per_atom": 172, "band_gap_eV": 1.66, "magnetic_order": "none"}, "notes_on_the_results": {"notes": ["With 2% less and more volume (steps of 0.02 in ln V), and the shape and atoms relaxed, the pressure changes by +0.84 and −0.76 GPa, which is a bulk modulus of 40.2 GPa.", "The r²SCAN+rVV10 gap changes by +11 meV when squeezed and by −10 meV when stretched, so dE/d ln V is −0.54 eV and dE/dP is 13.4 meV per GPa.", "The least direct gap changes by −94 meV when squeezed and by +51 meV when stretched. Those make no single slope. The squeezed side alone gives a dE/d ln V of 4.71 eV and the stretched side 2.55, and neither counts as a result.", "In this method a strain lowers the structure's energy, so it is mechanically unstable, and these results are for it with its symmetry kept.", "A slope of under 1 eV in the volume is within the method's error, so even its sign is unsure."]}, "run_times": {"this_property": ["r²SCAN+rVV10 relaxation in a fixed cell, 3 runs (9 atoms, 256 k-points): from 9 s (1 step) to 15 s (3 steps) on 16 vCPUs (AMD EPYC), summing to 36 s.", "r²SCAN+rVV10 single point with band energies, 3 runs (9 atoms, 54 k-points, bands at 26 k-points): 12 to 13 s each on 4 vCPUs (AMD EPYC), summing to 37 s.", "Together these used 12 vCPU-minutes."]}}